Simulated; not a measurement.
{"subject": "A step of wet etching: the Ge–H bond of Ge(GeH₃)(OH)₂–H, attacked in water by OH⁻, with 3 further water molecules", "context": "The cluster is a free molecule that stands for one site of germanium, with no lattice to hold it. The etchant is met in TMAH, KOH and ammonia baths. Clusters and etchants are crossed systematically, so this needn't be a workable etch, and one step's rate isn't a film's etch rate.", "cluster_smiles": "[OH][Ge:1]([OH])([GeH3])[H:2]", "etchant_smiles": "[OH-:3]", "numbered_atoms": "1 is the centre, 2 leaves it, and 3 or an atom like it attacks. Protons on N, O, S and halogens are free to move, so the names are of the starting forms.", "total_charge": -1, "method": {"search": "A learned potential (OrbMol-v2), with a correction for the solvent that we fitted to DFT, searched at random for the complexes, intermediates and saddles, with protons passing directly or by way of the other molecules. It kept only paths on which the named etchant breaks the named bond, though a water may bind the centre too, and which leave the cluster's other bonds whole. So an attack by another of the molecules, on another bond or on a capping group may be faster. Most of that search ran on a quicker network that we taught to copy the potential, which then refined the lowest. All structures are closed shells, so no path by way of radicals, or of the solid's own electrons and holes, was searched.", "structures_and_vibrations": "B3LYP-D4 in PySCF, in a C-PCM continuum of water with SMD's radii (but at least 2 Å for metals), then converged the lowest candidates, followed each saddle downhill to both its ends by relaxations in short steps, and gave the vibrations, by differences of its forces. Its basis is def2-SVP on H to F, and def2-TZVP on heavier atoms without the main groups' f functions, with diffuse functions on N, chalcogens and halogens. Every structure, vibration and energy here is from DFT or beyond. ", "energies": "Final energies are single points by PySCF, in the def2-TZVPD basis with density fitting, in SMD's continuum of water at 25 °C, with SMD18's radii for Br and I and at least 2 Å for each metal. Elements past Kr have def2's scalar-relativistic core potentials, and there is no other relativity, no spin–orbit coupling and no counterpoise correction. The second continuum is C-PCM, with 1.2 times the van der Waals radii (1.32 Å for H, and at least 2.4 Å for metals) and no surface tensions. The values in a vacuum are on the same structures. There most ions with two or more negative charges don't bind their last electrons, which only the basis holds in. CCSD(T) is a composite estimate of its basis limit in a vacuum, with ωB97M-V's solvation energy added: Hartree–Fock in quadruple zeta, MP2's correlation extrapolated from triple and quadruple zeta (both by PySCF), and Psi4's DLPNO-CCSD(T) less its local MP2 in triple zeta, with its normal cut-offs, but for a tight one on pairs and looser ones on triples. The bases are jun-cc-pV(n+d)Z for H, B to F and Al to Cl, cc-pwCVnZ for the d block, and aug-cc-pwCVnZ less its highest diffuse shell for the heavier p block, with core potentials from Cu on. The d block's outer cores and the heavier p block's d shells are correlated, and other cores are frozen. On 14 small reactions of ours, the local approximation was 0.014 eV (0.6% of their mean size) from canonical CCSD(T) on average, and at most 0.04 eV (3%), and bound every complex a little too weakly.", "charges_and_bond_orders": "Charges, Wiberg's bond orders (both in intrinsic atomic orbitals) and frontier levels are ωB97M-V's in SMD. Atoms are numbered by their lines in that point's own structure, and angles are in degrees.", "free_energies": "A free energy adds to each method's energy the zero-point and thermal terms of a rigid rotor and harmonic oscillator, with Grimme's free-rotor entropy for soft modes, at 1 mol/L. Each state is the lowest arrangement that was found for it, with no symmetry number or entropy of conformers, so values are for one bond. Changes of conformer and of hydrogen bonds, the moves of protons away from an intermediate's centre or within the reactants' and products' complexes, and a metal's uptake of water are all taken to be fast.", "barriers_and_rates": "The barrier is the largest rise in free energy along the path, from the separate reactants, their complex, or any intermediate that is reached before that rise's top. B3LYP-D4, with estimated thermal terms, judges which minima off the path are so reached. But where such a minimum seemed deep enough to raise the barrier, and its way in lay within about 30 kJ/mol of that top, ωB97M-V at 25 °C settles it for all methods. Every method's barrier is along the path that is lowest by ωB97M-V, which needn't be its own lowest. Rates are Eyring's, with no tunnelling or recrossing. The continuum is that of pure water at 25 °C at every temperature, which is a rough stand-in for a hot or concentrated bath, and its own entropy is counted in the energy. Bringing molecules together costs a gas's entropy here, so a barrier from the separate reactants probably grows too fast with temperature, by roughly 15 kJ/mol in 100 K, and these rates give no reliable activation energy."}, "known_errors": "These calculations missed their check against measurements, in every method. On 31 measured rates of molecules in water, ωB97M-V's barriers are 13 kJ/mol (17%) off on average, which is over a hundredfold in rate. It orders 49 of 53 clearly different pairs of molecules' rates rightly, but its differences are about as far off as the measured ones are large. Against 19 etch rates of Si, Ge and their compounds, each taken as one site's barrier, it's 27 kJ/mol (30%) off, and orders only 16 of 21 clear pairs rightly, so it doesn't predict selectivities. Its 22 activation energies are 30 kJ/mol (51%) too low on average. No molecule tested an oxidation, fluoride's attack on Si, or any bond of Si or Ge but Si–O, and nothing tested HfO₂, ZrO₂, a low-k film or any III–V compound but AlN. For bonds of Ge, ωB97M-V rightly makes SiGe slower than Si in TMAH, but with a barrier 40 kJ/mol (46%) too high. That of Ge in H₂O₂ is 57 (83%) too high, which wrongly makes it slower than Si there, though it really etches far faster. Water's own path also runs in such a bath, so a barrier above water's doesn't mean that this etchant slows the step. In our own tests, three new searches in place of the one, with an earlier and less thorough way of following them up, moved 102 barriers by 4 kJ/mol (6%) on average, 13 of them by over 10, and by at most 26. Converging and vibrating the structures again in a triple-zeta basis on every atom moved 21 smaller cases' barriers by 1.2 kJ/mol (1.4%) on average, and by at most 4. The forces leave out the grid's response. Adding it, on a finer grid, moved 34 structures' free energies by 0.3 kJ/mol on average (0.4% of a typical barrier), and by at most 3.", "separate_reactants": {"about": "The zero of every level is the cluster alone at 1 mol/L, and the etchant together with its waters at 1 mol/L, each in the continuum.", "cluster": {"centre": "Ge2", "centre's_charge": 1.05, "centre's_neighbours": [{"atoms": "Ge2–H6", "group": "H, which leaves", "length_ang": 1.534, "bond_order": 0.93, "charge": -0.1}, {"atoms": "Ge2–O1", "group": "OH", "length_ang": 1.823, "bond_order": 0.74, "charge": -0.89, "hydrogen_bonds_accepted": 0, "angle_from_the_leaving_atom": 103}, {"atoms": "Ge2–O3", "group": "OH", "length_ang": 1.823, "bond_order": 0.74, "charge": -0.89, "hydrogen_bonds_accepted": 0, "angle_from_the_leaving_atom": 103}, {"atoms": "Ge2–Ge4", "group": "GeH₃", "length_ang": 2.439, "bond_order": 0.94, "charge": 0.25, "angle_from_the_leaving_atom": 121}], "highest_filled_eV": -9.793, "lowest_empty_eV": 1.009}, "etchant_with_its_waters": {"molecules": "OH⁻ + 3 H₂O", "highest_filled_eV": -9.85}}, "mechanism": "associative: the centre takes a new group, and the bond breaks afterwards", "lowest_path_found": [{"point": "the reactants' complex", "molecules": "Ge₂H₅O₂⁻ + 4 H₂O", "free_energy_at_25_C_kJ_per_mol": {"ωB97M-V": 16.5, "PBE0-D3(BJ)": 11.8, "r²SCAN-D4": 6.7, "LC-ωPBE-D3(BJ)": 20.1, "ωB97M-V in C-PCM": 6.3}, "energy_without_thermal_terms_by_ωB97M-V_kJ_per_mol": -52.8, "centre": "Ge2", "centre's_charge": 1.01, "centre's_neighbours": [{"atoms": "Ge2–H5", "group": "H, which leaves", "length_ang": 1.549, "bond_order": 0.9, "charge": -0.13}, {"atoms": "Ge2–O1", "group": "O", "length_ang": 1.758, "bond_order": 0.94, "charge": -1.03, "hydrogen_bonds_accepted": 2, "angle_from_the_leaving_atom": 112}, {"atoms": "Ge2–O3", "group": "OH", "length_ang": 1.848, "bond_order": 0.68, "charge": -0.89, "hydrogen_bonds_accepted": 1, "angle_from_the_leaving_atom": 101}, {"atoms": "Ge2–Ge4", "group": "GeH₃", "length_ang": 2.445, "bond_order": 0.92, "charge": 0.21, "angle_from_the_leaving_atom": 116}]}, {"point": "saddle 1", "what": "Between the two ends of its descents, Ge2–O8 forms.", "unstable_mode_per_cm": "96i", "that_mode_mostly_changes": ["Ge2–O8"], "free_energy_at_25_C_kJ_per_mol": {"ωB97M-V": 36.9, "PBE0-D3(BJ)": 39.6, "r²SCAN-D4": 33.7, "LC-ωPBE-D3(BJ)": 42.2, "ωB97M-V in C-PCM": 28.3}, "energy_without_thermal_terms_by_ωB97M-V_kJ_per_mol": -30.4, "centre": "Ge2", "centre's_charge": 1.05, "centre's_neighbours": [{"atoms": "Ge2–H5", "group": "H, which leaves", "length_ang": 1.536, "bond_order": 0.9, "charge": -0.12}, {"atoms": "Ge2–O1", "group": "OH", "length_ang": 1.838, "bond_order": 0.71, "charge": -0.9, "hydrogen_bonds_accepted": 0, "angle_from_the_leaving_atom": 101}, {"atoms": "Ge2–O3", "group": "OH", "length_ang": 1.823, "bond_order": 0.71, "charge": -0.92, "hydrogen_bonds_accepted": 0, "angle_from_the_leaving_atom": 110}, {"atoms": "Ge2–Ge4", "group": "GeH₃", "length_ang": 2.434, "bond_order": 0.93, "charge": 0.24, "angle_from_the_leaving_atom": 121}, {"atoms": "Ge2–O8", "group": "OH", "length_ang": 2.754, "bond_order": 0.1, "charge": -0.94, "hydrogen_bonds_accepted": 3, "angle_from_the_leaving_atom": 78}]}, {"point": "intermediate 1", "what": "an adduct", "molecules": "Ge₂H₇O₃⁻ + 3 H₂O", "free_energy_at_25_C_kJ_per_mol": {"ωB97M-V": 20.3, "PBE0-D3(BJ)": 27.3, "r²SCAN-D4": 19.2, "LC-ωPBE-D3(BJ)": 28.5, "ωB97M-V in C-PCM": 12.1}, "energy_without_thermal_terms_by_ωB97M-V_kJ_per_mol": -50.5, "centre": "Ge2", "centre's_charge": 1.04, "centre's_neighbours": [{"atoms": "Ge2–H5", "group": "H, which leaves", "length_ang": 1.547, "bond_order": 0.88, "charge": -0.14}, {"atoms": "Ge2–O1", "group": "OH", "length_ang": 1.982, "bond_order": 0.5, "charge": -0.91, "hydrogen_bonds_accepted": 1, "angle_from_the_leaving_atom": 93}, {"atoms": "Ge2–O3", "group": "OH", "length_ang": 1.861, "bond_order": 0.66, "charge": -0.86, "hydrogen_bonds_accepted": 1, "angle_from_the_leaving_atom": 113}, {"atoms": "Ge2–Ge4", "group": "GeH₃", "length_ang": 2.443, "bond_order": 0.92, "charge": 0.21, "angle_from_the_leaving_atom": 126}, {"atoms": "Ge2–O6", "group": "OH", "length_ang": 2.011, "bond_order": 0.48, "charge": -0.92, "hydrogen_bonds_accepted": 1, "angle_from_the_leaving_atom": 92}]}, {"point": "saddle 2", "what": "Between the two ends of its descents, Ge2–H5 breaks.", "unstable_mode_per_cm": "202i", "that_mode_mostly_changes": ["Ge2–H5"], "free_energy_at_25_C_kJ_per_mol": {"ωB97M-V": 95.0, "PBE0-D3(BJ)": 94.0, "r²SCAN-D4": 85.3, "LC-ωPBE-D3(BJ)": 105.1, "ωB97M-V in C-PCM": 83.2}, "energy_without_thermal_terms_by_ωB97M-V_kJ_per_mol": 29.9, "centre": "Ge2", "centre's_charge": 1.29, "centre's_neighbours": [{"atoms": "Ge2–H5", "group": "H, which leaves", "length_ang": 2.564, "bond_order": 0.13, "charge": -0.49}, {"atoms": "Ge2–O1", "group": "OH", "length_ang": 1.831, "bond_order": 0.7, "charge": -0.91, "hydrogen_bonds_accepted": 0, "angle_from_the_leaving_atom": 176}, {"atoms": "Ge2–O3", "group": "OH", "length_ang": 1.81, "bond_order": 0.74, "charge": -0.91, "hydrogen_bonds_accepted": 0, "angle_from_the_leaving_atom": 84}, {"atoms": "Ge2–Ge4", "group": "GeH₃", "length_ang": 2.426, "bond_order": 0.91, "charge": 0.26, "angle_from_the_leaving_atom": 72}, {"atoms": "Ge2–O6", "group": "OH", "length_ang": 1.81, "bond_order": 0.74, "charge": -0.91, "hydrogen_bonds_accepted": 0, "angle_from_the_leaving_atom": 84}]}, {"point": "intermediate 2", "what": "an intermediate with the bond broken and a new group on the centre", "molecules": "Ge₂H₆O₃ + H⁻ + 3 H₂O", "free_energy_at_25_C_kJ_per_mol": {"ωB97M-V": 82.1, "PBE0-D3(BJ)": 78.4, "r²SCAN-D4": 70.2, "LC-ωPBE-D3(BJ)": 90.5, "ωB97M-V in C-PCM": 71.1}, "energy_without_thermal_terms_by_ωB97M-V_kJ_per_mol": 13.3, "centre": "Ge2", "centre's_charge": 1.31, "centre's_neighbours": [{"atoms": "Ge2–H5", "group": "H, which leaves", "length_ang": 3.553, "bond_order": 0, "charge": -0.55}, {"atoms": "Ge2–O1", "group": "OH", "length_ang": 1.806, "bond_order": 0.76, "charge": -0.92, "hydrogen_bonds_accepted": 0, "angle_from_the_leaving_atom": 85}, {"atoms": "Ge2–O3", "group": "OH", "length_ang": 1.798, "bond_order": 0.79, "charge": -0.92, "hydrogen_bonds_accepted": 0, "angle_from_the_leaving_atom": 41}, {"atoms": "Ge2–Ge4", "group": "GeH₃", "length_ang": 2.428, "bond_order": 0.94, "charge": 0.28, "angle_from_the_leaving_atom": 153}, {"atoms": "Ge2–O6", "group": "OH", "length_ang": 1.808, "bond_order": 0.75, "charge": -0.92, "hydrogen_bonds_accepted": 0, "angle_from_the_leaving_atom": 84}]}, {"point": "saddle 3", "what": "Between the two ends of its descents, H10 moves from O1 to O8 and H19 moves from O8 to H5.", "unstable_mode_per_cm": "1323i", "that_mode_mostly_changes": ["H5–H19", "O8–H19"], "free_energy_at_25_C_kJ_per_mol": {"ωB97M-V": 93.1, "PBE0-D3(BJ)": 87.8, "r²SCAN-D4": 76.2, "LC-ωPBE-D3(BJ)": 98.2, "ωB97M-V in C-PCM": 83.3}, "energy_without_thermal_terms_by_ωB97M-V_kJ_per_mol": 46.5, "centre": "Ge2", "centre's_charge": 1.35, "centre's_neighbours": [{"atoms": "Ge2–H5", "group": "H₂, which leaves", "length_ang": 3.792, "bond_order": 0, "charge": -0.43}, {"atoms": "Ge2–O1", "group": "OH", "length_ang": 1.8, "bond_order": 0.74, "charge": -0.89, "hydrogen_bonds_accepted": 1, "angle_from_the_leaving_atom": 77}, {"atoms": "Ge2–O3", "group": "OH", "length_ang": 1.804, "bond_order": 0.77, "charge": -0.88, "hydrogen_bonds_accepted": 0, "angle_from_the_leaving_atom": 173}, {"atoms": "Ge2–Ge4", "group": "GeH₃", "length_ang": 2.438, "bond_order": 0.91, "charge": 0.25, "angle_from_the_leaving_atom": 64}, {"atoms": "Ge2–O6", "group": "OH", "length_ang": 1.802, "bond_order": 0.75, "charge": -0.92, "hydrogen_bonds_accepted": 0, "angle_from_the_leaving_atom": 83}], "other_changing_bonds": [{"atoms": "O1–H10", "length_ang": 1.02, "bond_order": 0.67}, {"atoms": "H5–H19", "length_ang": 1.04, "bond_order": 0.5}, {"atoms": "O8–H19", "length_ang": 1.22, "bond_order": 0.42}]}, {"point": "the products' complex", "molecules": "Ge₂H₅O₃⁻ + H₂ + 3 H₂O", "free_energy_at_25_C_kJ_per_mol": {"ωB97M-V": -8.1, "PBE0-D3(BJ)": -1.3, "r²SCAN-D4": -17.7, "LC-ωPBE-D3(BJ)": 0.1, "ωB97M-V in C-PCM": -15.8}, "energy_without_thermal_terms_by_ωB97M-V_kJ_per_mol": -56.8, "centre": "Ge2", "centre's_charge": 1.31, "centre's_neighbours": [{"atoms": "Ge2–H5", "group": "H₂, which leaves", "length_ang": 3.951, "bond_order": 0, "charge": 0.0}, {"atoms": "Ge2–O1", "group": "O", "length_ang": 1.739, "bond_order": 0.98, "charge": -1.04, "hydrogen_bonds_accepted": 2}, {"atoms": "Ge2–O3", "group": "OH", "length_ang": 1.836, "bond_order": 0.68, "charge": -0.91, "hydrogen_bonds_accepted": 0}, {"atoms": "Ge2–Ge4", "group": "GeH₃", "length_ang": 2.439, "bond_order": 0.9, "charge": 0.22}, {"atoms": "Ge2–O6", "group": "OH", "length_ang": 1.826, "bond_order": 0.71, "charge": -0.93, "hydrogen_bonds_accepted": 0}], "imaginary_modes_counted_as_real_per_cm": ["67i"]}], "barrier": {"at_25_C_kJ_per_mol": {"ωB97M-V": 95.0, "PBE0-D3(BJ)": 94.0, "r²SCAN-D4": 85.3, "LC-ωPBE-D3(BJ)": 105.1, "ωB97M-V in C-PCM": 83.3}, "range_over_the_methods_kJ_per_mol": 21.8, "that_range_as_percent_of_ωB97M-V's_barrier": 23, "by_ωB97M-V_it_runs": "from the separate reactants to saddle 2", "its_parts_by_ωB97M-V_kJ_per_mol": {"energy_in_a_vacuum": -45.3, "the_continuum": 75.1, "zero_point_energy": 6.9, "thermal_enthalpy": -4.4, "minus_T_times_entropy": 62.7}, "the_same_rise_by_the_structures'_B3LYP-D4_kJ_per_mol": 111.9}, "rates": [{"celsius": 25, "barrier_by_ωB97M-V_kJ_per_mol": 95.0, "log10_of_the_rate_per_second_with_1_mol_per_L_of_etchant": {"ωB97M-V": -3.9, "PBE0-D3(BJ)": -3.7, "r²SCAN-D4": -2.2, "LC-ωPBE-D3(BJ)": -5.6, "ωB97M-V in C-PCM": -1.8}, "log10_of_the_dilute_rate_constant_from_the_separate_reactants_by_ωB97M-V_L_per_mol_s": -3.9}, {"celsius": 80, "barrier_by_ωB97M-V_kJ_per_mol": 106.1, "log10_of_the_rate_per_second_with_1_mol_per_L_of_etchant": {"ωB97M-V": -2.8, "PBE0-D3(BJ)": -2.7, "r²SCAN-D4": -1.4, "LC-ωPBE-D3(BJ)": -4.3, "ωB97M-V in C-PCM": -1.1}}], "another_path": {"mechanism": "associative: the centre takes a new group, and the bond breaks afterwards", "points": ["the reactants' complex", "saddle 1", "intermediate 1", {"point": "saddle 4", "what": "Between the two ends of its descents, Ge2–H5 breaks, H15 moves from O6 to O8 and H19 moves from O8 to H5.", "unstable_mode_per_cm": "973i", "that_mode_mostly_changes": ["O8–H19", "H5–H19"], "free_energy_at_25_C_kJ_per_mol": {"ωB97M-V": 103.7, "PBE0-D3(BJ)": 98.9, "r²SCAN-D4": 85.3, "LC-ωPBE-D3(BJ)": 110.5, "ωB97M-V in C-PCM": 95.7}, "energy_without_thermal_terms_by_ωB97M-V_kJ_per_mol": 45.3, "centre": "Ge2", "centre's_charge": 1.27, "centre's_neighbours": [{"atoms": "Ge2–H5", "group": "H₂, which leaves", "length_ang": 2.253, "bond_order": 0.17, "charge": -0.34}, {"atoms": "Ge2–O1", "group": "OH", "length_ang": 1.819, "bond_order": 0.72, "charge": -0.89, "hydrogen_bonds_accepted": 0, "angle_from_the_leaving_atom": 80}, {"atoms": "Ge2–O3", "group": "OH", "length_ang": 1.852, "bond_order": 0.66, "charge": -0.86, "hydrogen_bonds_accepted": 1, "angle_from_the_leaving_atom": 176}, {"atoms": "Ge2–Ge4", "group": "GeH₃", "length_ang": 2.431, "bond_order": 0.91, "charge": 0.26, "angle_from_the_leaving_atom": 79}, {"atoms": "Ge2–O6", "group": "OH", "length_ang": 1.811, "bond_order": 0.73, "charge": -0.88, "hydrogen_bonds_accepted": 1, "angle_from_the_leaving_atom": 85}], "other_changing_bonds": [{"atoms": "H5–H19", "length_ang": 0.994, "bond_order": 0.51}, {"atoms": "O8–H19", "length_ang": 1.271, "bond_order": 0.38}]}, "the products' complex"], "barrier_at_25_C_kJ_per_mol": {"ωB97M-V": 103.7, "PBE0-D3(BJ)": 98.9, "r²SCAN-D4": 85.3, "LC-ωPBE-D3(BJ)": 110.5, "ωB97M-V in C-PCM": 95.7}}, "net_reaction": {"about": "That bond's reaction with the neutral reagent, between separate molecules in the continuum with no explicit water, each at 1 mol/L but for water, which is pure. Against eight measured equilibria, ωB97M-V's net reactions are 28 kJ/mol (109%) too favourable for the four in which HF replaces a borate's OH, and 6 (47%) off on average for the rest.", "smiles": "O + [OH][GeH]([OH])[GeH3] >> [H][H] + [OH][Ge]([OH])([OH])[GeH3]", "free_energy_at_25_C_kJ_per_mol": {"ωB97M-V": -26.3, "PBE0-D3(BJ)": -20.5, "r²SCAN-D4": -33.1, "LC-ωPBE-D3(BJ)": -21.9, "CCSD(T)": -24.6, "ωB97M-V in C-PCM": -30.2}, "energy_without_thermal_terms_by_ωB97M-V_kJ_per_mol": -11.9}, "starts_in_the_search": 8095, "series": ["Ge–H, with OH or GeH₃ on the centre, in which what changes is the number of GeH₃ groups on the centre", "Ge(GeH₃)–H, with H or OH on the centre, in which what changes is the number of OH groups on the centre", "Ge(GeH₃)(OH)₂–H with each etchant"], "structures_ang": {"the separate cluster": ["O -1.047 -1.792 -0.688", "Ge -0.960 -0.060 -0.128", "O -1.459 -0.061 1.626", "Ge 1.295 0.834 -0.391", "H -0.234 -2.281 -0.481", "H -2.161 0.590 -0.828", "H -0.713 -0.266 2.212", "H 1.329 2.286 0.114", "H 2.259 -0.032 0.440", "H 1.692 0.783 -1.876"], "the reactants' complex": ["O -1.355 -0.570 -0.143", "Ge -0.236 -0.603 1.212", "O 0.860 0.882 1.121", "Ge 1.227 -2.560 1.129", "H -0.959 -0.365 2.562", "O -2.797 1.562 -0.420", "O 2.258 0.498 -1.276", "O -0.771 3.097 0.758", "O -0.039 -0.470 -2.368", "H -0.136 2.356 0.906", "H 1.432 0.809 0.321", "H 2.278 -2.525 2.259", "H 1.974 -2.606 -0.221", "H 0.417 -3.867 1.271", "H -2.257 0.704 -0.285", "H 1.454 0.134 -1.734", "H 2.841 -0.266 -1.157", "H -3.586 1.456 0.131", "H -1.545 2.645 0.351", "H -0.469 0.204 -2.914", "H -0.590 -0.514 -1.505"], "saddle 1": ["O 1.969 2.427 -1.350", "Ge 0.689 1.279 -0.702", "O -0.100 0.761 -2.261", "Ge -0.807 2.519 0.765", "H 1.567 0.148 -0.145", "O -0.282 -1.095 2.176", "O 1.489 -2.943 1.044", "O -1.155 -0.709 -0.221", "O -0.042 -2.774 -1.307", "H 1.602 3.306 -1.534", "H -0.725 0.080 -1.927", "H -2.254 2.397 0.255", "H -0.725 1.963 2.199", "H -0.410 4.011 0.791", "H 0.060 -0.239 2.476", "H 1.042 -2.955 0.168", "H 0.958 -2.284 1.548", "H -2.116 -0.588 -0.226", "H -0.666 -0.908 1.243", "H 0.444 -2.428 -2.070", "H -0.538 -1.968 -0.923"], "intermediate 1": ["O -0.350 1.966 -1.003", "Ge -0.118 1.150 0.788", "O -1.720 0.251 0.494", "Ge 2.005 0.165 0.087", "H -0.299 2.504 1.514", "O 0.067 0.163 2.530", "O -0.201 -2.455 2.004", "O 0.043 0.319 -3.043", "O -1.325 -1.613 -1.521", "H -1.205 2.417 -1.072", "H -1.917 -0.281 1.281", "H 1.812 -1.318 -0.296", "H 3.044 0.215 1.228", "H 2.611 0.888 -1.135", "H -0.593 0.468 3.171", "H -0.341 -2.471 1.045", "H -0.107 -1.483 2.220", "H 1.002 0.191 -3.082", "H -0.097 0.971 -2.289", "H -1.508 -0.988 -0.780", "H -0.805 -1.058 -2.142"], "saddle 2": ["O 0.685 -0.824 3.361", "Ge 0.166 -0.302 1.684", "O 0.222 -1.922 0.878", "Ge -1.955 0.824 2.034", "H -0.711 0.500 -0.588", "O 1.644 0.642 1.236", "O 1.554 -0.467 -3.359", "O -0.545 -1.556 -1.819", "O 1.278 1.562 -1.416", "H 1.598 1.026 0.334", "H -0.057 -1.896 -0.063", "H -3.028 0.077 1.227", "H -2.333 0.822 3.533", "H -1.813 2.270 1.536", "H -0.692 -0.646 -1.371", "H 0.812 -0.974 -2.966", "H 1.579 0.334 -2.792", "H -1.425 -1.850 -2.100", "H 1.534 -1.294 3.347", "H 1.113 2.507 -1.561", "H 0.374 1.169 -1.135"], "intermediate 2": ["O -1.281 0.969 1.099", "Ge -0.326 -0.538 1.382", "O -0.951 -1.804 0.268", "Ge -0.448 -1.191 3.718", "H -0.755 -1.095 -2.100", "O 1.387 -0.196 0.916", "O 1.037 2.405 -2.201", "O 1.525 -0.260 -1.848", "O -1.514 1.294 -1.619", "H 1.508 -0.223 -0.065", "H -0.878 -1.521 -0.704", "H 0.153 -0.065 4.574", "H -1.921 -1.416 4.091", "H 0.354 -2.488 3.905", "H 2.147 -0.833 -2.320", "H 1.350 1.473 -2.108", "H 1.379 2.861 -1.417", "H 0.596 -0.659 -2.004", "H -1.392 1.138 0.126", "H -0.701 1.798 -1.845", "H -1.270 0.349 -1.847"], "saddle 3": ["O 0.858 -0.520 1.124", "Ge 1.091 0.672 -0.204", "O 2.497 1.661 0.344", "Ge -0.815 2.119 -0.668", "H -2.147 -1.055 -1.157", "O 1.748 -0.227 -1.621", "O -0.357 -1.488 -2.845", "O -1.444 -1.715 0.888", "O 1.080 0.509 3.648", "H -0.047 -0.986 1.055", "H 3.260 1.111 0.589", "H -1.924 1.804 0.345", "H -1.292 1.853 -2.102", "H -0.354 3.580 -0.520", "H 1.023 -0.711 -2.093", "H -0.251 -2.452 -2.880", "H -1.084 -1.340 -2.171", "H -2.090 -1.322 1.496", "H -1.829 -1.358 -0.214", "H 1.078 -0.254 4.244", "H 0.999 0.121 2.741"], "the products' complex": ["O 1.386 0.559 0.481", "Ge -0.337 0.334 0.563", "O -1.034 1.932 -0.012", "Ge -1.325 -0.331 2.691", "H -4.178 1.230 0.339", "O -0.881 -0.887 -0.681", "O 2.685 -1.642 -0.115", "O 1.293 -1.201 -2.510", "O 2.036 1.439 -1.910", "H -3.935 0.728 -0.180", "H -2.004 1.913 -0.011", "H -1.124 0.793 3.725", "H -2.831 -0.599 2.521", "H -0.635 -1.612 3.198", "H -0.192 -1.000 -1.375", "H 2.358 -2.354 0.454", "H 2.181 -0.814 0.182", "H 1.522 -0.244 -2.501", "H 1.821 -1.546 -1.754", "H 1.787 1.163 -0.967", "H 1.406 2.138 -2.139"], "saddle 4": ["O -2.223 -1.746 0.012", "Ge -0.861 -0.542 0.092", "O -1.107 -0.093 1.872", "Ge -0.973 1.620 -1.011", "H -0.712 -1.144 -2.074", "O 0.730 -1.387 0.274", "O 2.551 0.525 1.198", "O 1.260 -2.244 -2.182", "O 0.526 1.975 2.564", "H -2.271 -2.112 -0.886", "H -1.021 -0.856 2.465", "H -2.175 1.598 -1.970", "H -1.123 2.768 0.007", "H 0.332 1.784 -1.808", "H 1.049 -1.739 -0.610", "H 0.222 2.709 2.008", "H 1.967 -0.188 0.851", "H 1.857 -1.644 -2.655", "H 0.148 -1.629 -2.192", "H 1.929 1.107 1.686", "H -0.106 1.238 2.360"]}, "run_times": ["search by a learned potential (OrbMol-v2) plus a model of solvation, 3 runs (11 to 21 atoms): 94 to 1,171 s each on 16 vCPUs (AMD EPYC).", "convergence of saddles, with the descents to their ends, by B3LYP-D4 in C-PCM water, in PySCF, 4 runs (21 atoms): 403 to 1,085 s each on 8 vCPUs (AMD EPYC, Intel Xeon).", "relaxation of the lowest candidates by B3LYP-D4 in C-PCM water, in PySCF, 4 runs (21 atoms): 314 to 352 s each on 8 vCPUs (AMD EPYC, Intel Xeon).", "vibrations by B3LYP-D4 in C-PCM water, in PySCF, 8 runs (21 atoms): 418 to 648 s each on 16 vCPUs (AMD EPYC, Intel Xeon).", "def2-TZVPD single points in PySCF, in four functionals in SMD water, and in ωB97M-V also in C-PCM and a vacuum, 14 runs (2 to 21 atoms): 5 to 571 s each on 4 vCPUs (AMD EPYC, Intel Xeon).", "search by a learned potential (OrbMol-v2) plus a model of solvation, 3 runs (2 to 10 atoms): 10 to 240 s each on 4 vCPUs (AMD EPYC).", "relaxation of the lowest candidates by B3LYP-D4 in C-PCM water, in PySCF, 5 runs (2 to 11 atoms): 12 to 159 s each on 4 vCPUs (AMD EPYC).", "vibrations by B3LYP-D4 in C-PCM water, in PySCF, 5 runs (2 to 11 atoms): 4 to 210 s each on 4 vCPUs (AMD EPYC)."]}